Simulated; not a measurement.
{"material": "Rh(001) on AlPO₄(10−12) (berlinite structure)", "family": "metal films on oxides and halides", "design": {"metal": "Rh(001)", "substrate": "AlPO4(10-12)"}, "interface": "Rh(001) on AlPO₄(10−12) (berlinite structure)", "metal_structure": "fcc", "model": "A clean film on a clean face, at 0 K. It is strained to a common cell with at least six of its atoms to a layer, and never to a smaller one or a multiple of that, even where the two lattices match, so it usually meets the face at many different sites. The work of adhesion is the work to part them, or twice the metal's surface energy if that is less. The contact angle follows from it by the Young–Dupré equation.", "method": "r²SCAN+rVV10 with PAW, in the DFT code. The learned potential PET-MAD searched for the face's reconstruction and the film's placing, and DFT relaxed the lowest that it found, with the ceramic's lower half held and the film's outer layers rigid. There is no dipole correction. The search had left different reconstructions on the slab's top and its underside, and the film was laid on each. The first is the top's, and the second is the underside's, copied to the top. The work is counted from the more stable interface, which is the second, to the lower of the two bare slabs and of the two free films. The structures, the distances and the work before the sides relax are that interface's. The ceramic's surface energy is that of a slab with the lower of those two reconstructions on both sides, by r²SCAN+rVV10, with its own PAW datasets and a smooth cutoff centred on 540 eV. Each material's crystal, the ceramic's surface energy and the metal's were calculated once beforehand, and aren't among this design's timed runs. The crystals are from the DFT code, and a surface energy whose method isn't given above is from the DFT code.", "check_against_measurements": {"summary": "The work of adhesion was compared with published wetting, mostly read at second hand (Harding 1970, Ogino 1973, Li 1992, Gladkikh 2015, and others). Nearly all is of liquid drops, whose works were divided by 0.78, the median ratio of the liquids' measured tensions to the calculated surface energies. On 46 pairs, changes were 0.73 J/m² off, against 0.84 for predicting none, but changes of substrate alone were no better than predicting none, and Fe, Co and Ni on silica came out about 1 J/m² too low. So the least change is supported only for a change of metal. A single contact angle, fitted to all pairs, does better, at 0.60. Pairs that reacted in the laboratory were left out, though some are allowed here, such as Ti on MgO. The angle was not scored, and the height and the barrier are unchecked. Three pairs that were found later, on Y₂O₃ and BaTiO₃, were missed by 0.4 to 0.6 J/m², and leave those figures nearly as they are. Only 16 of the listed crystals were compared, so the rest are unchecked, as are films of Sb, Bi and compounds.", "properties": {"work of adhesion": {"bar": "missed, with an error in a change of 0.73 J/m² where at most 0.45 was allowed, and 73% of signs right where 80% were needed", "least_change_taken_as_resolved": "0.8 J/m²"}}, "failed": {"a work of adhesion's change between two substrates": "an error in a change of 0.68 J/m², against a bar of 0.45 and 0.60 for predicting no change"}}, "caution": "Some of these results are doubtful; see the notes after them.", "work_of_adhesion_J_per_m2": 0.87, "work_to_part_J_per_m2": 0.87, "work_to_part_before_sides_relax_J_per_m2": 1.64, "work_to_part_by_PET_MAD_J_per_m2": 0.5, "given_back_as_sides_relax_J_per_m2": {"film": 0.03, "ceramic": 0.75}, "contact_angle_degrees": 136, "metal_surface_energy_J_per_m2": 3.08, "ceramic_surface_energy_mean_of_both_faces_J_per_m2": 1.08, "first_layer_above_highest_ceramic_atom_angstrom": 1.79, "first_layer_to_nearest_ceramic_atom": {"Rh–O": {"least_angstrom": 2.03, "mean_angstrom": 2.86, "film_atoms": 18, "film_atoms_near_the_least": 5, "near_means_within_angstrom": 0.35}, "Rh–Al": {"least_angstrom": 2.45, "mean_angstrom": 3.59, "film_atoms": 18, "film_atoms_near_the_least": 2, "near_means_within_angstrom": 0.35}, "Rh–P": {"least_angstrom": 3.04, "mean_angstrom": 3.73, "film_atoms": 18, "film_atoms_near_the_least": 2, "near_means_within_angstrom": 0.35}}, "in_the_top_angstrom_of_a_cell_of_the_bare_face": "5 O, for the reconstruction under the film", "area_angstrom2": 135.0, "film_principal_strains": [0.0524, -0.0069], "angle_as_laid_between_film_shortest_in_plane_bond_and_face_shortest_repeat_degrees": 35.2, "k_mesh": [3, 2, 1], "electron_barrier_with_HSE06_edges_eV": 3.45, "ceramic_HSE06_gap_on_its_mesh_eV": 7.84, "barrier_range_over_the_middle_atoms_eV": 0.58, "barrier_definition": "The bulk's HSE06 conduction edge, lined up on the electrostatic potential at the slab's middle atoms, less the slab's r²SCAN+rVV10 Fermi level. The range is the span of those atoms' line-ups. That span is between single sites of a thin, relaxed slab, and isn't the mean's error. In 173 test designs the innermost atoms alone moved the mean by at most about 0.25 eV.", "crystals": ["AlPO₄ is indexed in P3221, with a = 4.892 Å, c = 10.889 Å, as DFT relaxed it. It started from the Crystallography Open Database's entry 9006404, which PET-MAD relaxed first."], "structure_relaxed_by_PET_MAD": {"cell_angstrom": [[-3.269, 9.221, 0.0], [-13.004, -4.611, 0.0], [0.0, 0.0, 27.422]], "elements": ["O", "O", "O", "O", "Al", "Al", "P", "P", "O", "O", "O", "O", "O", "O", "O", "O", "Al", "Al", "P", "P", "O", "O", "O", "O", "O", "O", "O", "O", "P", "P", "Al", "Al", "O", "O", "O", "O", "O", "O", "O", "O", "Al", "Al", "P", "P", "O", "O", "O", "O", "O", "O", "O", "O", "Al", "Al", "P", "P", "O", "O", "O", "O", "O", "O", "O", "O", "P", "P", "Al", "Al", "O", "O", "O", "O", "O", "O", "O", "O", "Al", "Al", "P", "P", "O", "O", "O", "O", "O", "O", "O", "O", "Al", "Al", "P", "P", "O", "O", "O", "O", "O", "O", "O", "O", "P", "P", "Al", "Al", "O", "O", "O", "O", "Rh", "Rh", "Rh", "Rh", "Rh", "Rh", "Rh", "Rh", "Rh", "Rh", "Rh", "Rh", "Rh", "Rh", "Rh", "Rh", "Rh", "Rh", "Rh", "Rh", "Rh", "Rh", "Rh", "Rh", "Rh", "Rh", "Rh", "Rh", "Rh", "Rh", "Rh", "Rh", "Rh", "Rh", "Rh", "Rh", "Rh", "Rh", "Rh", "Rh", "Rh", "Rh", "Rh", "Rh", "Rh", "Rh", "Rh", "Rh", "Rh", "Rh", "Rh", "Rh", "Rh", "Rh", "Rh", "Rh", "Rh", "Rh", "Rh", "Rh", "Rh", "Rh", "Rh", "Rh", "Rh", "Rh", "Rh", "Rh", "Rh", "Rh", "Rh", "Rh"], "positions_angstrom": [[-1.717, 0.103, 5.5], [-3.352, 4.713, 5.5], [-8.666, -0.375, 5.698], [-10.301, 4.235, 5.698], [-10.153, 0.272, 6.578], [-11.788, 4.882, 6.578], [-2.865, 0.334, 6.524], [-4.5, 4.944, 6.524], [-6.642, 1.108, 6.206], [-8.277, 5.719, 6.206], [-12.234, -3.357, 6.301], [-13.869, 1.254, 6.301], [-3.799, -0.872, 6.6], [-5.434, 3.738, 6.6], [-11.198, -1.119, 6.672], [-12.832, 3.491, 6.672], [-2.089, 4.764, 6.848], [-0.454, 0.154, 6.848], [-7.737, 0.216, 6.794], [-9.371, 4.827, 6.794], [-3.781, 1.554, 6.367], [-5.415, 6.164, 6.367], [-9.745, -3.112, 6.532], [-11.379, 1.498, 6.532], [-1.946, 0.547, 7.758], [-3.58, 5.157, 7.758], [-8.841, 1.001, 7.563], [-10.476, 5.611, 7.563], [-11.101, -2.605, 7.008], [-12.735, 2.006, 7.008], [-5.375, 2.04, 6.966], [-7.01, 6.65, 6.966], [-7.082, -0.817, 7.722], [-8.716, 3.793, 7.722], [-1.296, 3.596, 7.93], [-2.931, 8.206, 7.93], [-11.295, -2.778, 8.524], [-12.93, 1.833, 8.524], [-5.792, 1.951, 8.684], [-7.426, 6.562, 8.684], [-7.218, -1.161, 9.461], [-8.853, 3.45, 9.461], [-1.533, 3.453, 9.464], [-3.167, 8.063, 9.464], [-3.398, -0.469, 9.555], [-5.032, 4.142, 9.555], [-10.554, -0.31, 9.564], [-12.188, 4.3, 9.564], [-2.412, 2.233, 9.752], [-4.046, 6.844, 9.752], [-8.168, -2.576, 9.836], [-9.802, 2.034, 9.836], [-11.553, -1.703, 9.888], [-13.188, 2.907, 9.888], [-5.867, 2.903, 9.888], [-7.502, 7.514, 9.888], [-0.629, 0.097, 9.94], [-2.264, 4.707, 9.94], [-8.13, 0.197, 10.111], [-9.769, 4.799, 10.129], [-13.195, -1.268, 10.171], [-14.829, 3.35, 10.168], [-5.648, -1.241, 10.15], [-7.282, 3.374, 10.137], [-9.576, 0.61, 10.316], [-11.214, 5.222, 10.32], [-2.251, 0.604, 10.262], [-3.885, 5.211, 10.291], [-5.376, 2.147, 11.141], [-7.002, 6.726, 11.109], [-11.02, -2.518, 11.346], [-12.716, 2.089, 11.372], [-9.88, 0.55, 11.85], [-11.528, 5.159, 11.853], [-2.621, 0.684, 11.988], [-4.167, 5.225, 12.054], [-5.639, 1.911, 12.845], [-7.291, 6.527, 12.805], [-11.355, -2.562, 12.842], [-12.991, 2.031, 12.879], [-1.86, 2.769, 13.214], [-3.43, 7.363, 13.149], [-7.382, -1.479, 12.046], [-8.944, 3.105, 12.065], [-12.138, -3.82, 13.186], [-13.79, 0.789, 13.255], [-6.654, 0.522, 13.383], [-8.267, 5.137, 13.398], [-10.0, 1.931, 12.916], [-8.391, -2.682, 12.916], [-2.624, 1.44, 13.314], [-4.265, 6.088, 13.316], [-12.116, -1.316, 13.262], [-13.705, 3.288, 13.363], [-5.069, -1.354, 13.248], [-6.694, 3.234, 13.359], [-9.981, -2.562, 13.577], [-11.594, 2.006, 13.56], [-4.112, 1.801, 13.668], [-5.742, 6.502, 13.543], [-6.548, -0.994, 13.244], [-8.171, 3.616, 13.295], [-13.661, -0.819, 14.018], [-15.294, 3.817, 13.978], [-2.054, 0.501, 14.366], [-3.847, 5.284, 14.556], [-9.028, 2.763, 14.324], [-7.34, -1.906, 14.28], [-14.802, 9.993, 16.39], [-12.626, 8.502, 16.414], [-18.5, 9.265, 16.304], [-16.386, 7.741, 16.401], [-14.258, 6.147, 16.386], [-12.077, 4.645, 16.402], [-13.171, 12.334, 16.384], [-22.386, 8.479, 16.418], [-20.237, 6.946, 16.37], [-18.001, 5.434, 16.343], [-15.811, 3.875, 16.41], [-16.953, 11.573, 16.399], [-23.968, 6.168, 16.428], [-21.818, 4.646, 16.441], [-19.681, 3.105, 16.388], [-20.729, 10.803, 16.376], [-23.433, 2.337, 16.381], [-24.511, 10.028, 16.412], [-15.023, 11.953, 18.16], [-12.89, 10.397, 18.191], [-18.85, 11.166, 18.19], [-16.716, 9.634, 18.165], [-14.498, 8.113, 18.186], [-12.347, 6.562, 18.175], [-10.166, 5.042, 18.166], [-22.62, 10.425, 18.181], [-20.464, 8.85, 18.176], [-18.306, 7.326, 18.148], [-16.147, 5.787, 18.17], [-13.95, 4.264, 18.197], [-24.263, 8.108, 18.202], [-22.093, 6.568, 18.208], [-19.902, 5.041, 18.182], [-17.765, 3.458, 18.146], [-23.725, 4.26, 18.198], [-21.547, 2.718, 18.2], [-14.781, 10.024, 20.028], [-12.61, 8.487, 20.028], [-18.575, 9.256, 20.028], [-16.403, 7.719, 20.028], [-14.232, 6.182, 20.028], [-12.061, 4.645, 20.028], [-13.159, 12.33, 20.028], [-22.368, 8.487, 20.028], [-20.197, 6.95, 20.028], [-18.026, 5.414, 20.028], [-15.854, 3.877, 20.028], [-16.952, 11.561, 20.028], [-23.991, 6.182, 20.028], [-21.819, 4.645, 20.028], [-19.648, 3.108, 20.028], [-20.746, 10.793, 20.028], [-23.442, 2.34, 20.028], [-24.54, 10.024, 20.028], [-15.056, 11.945, 21.922], [-12.884, 10.408, 21.922], [-18.849, 11.177, 21.922], [-16.678, 9.64, 21.922], [-14.506, 8.103, 21.922], [-12.335, 6.566, 21.922], [-10.164, 5.029, 21.922], [-22.643, 10.408, 21.922], [-20.472, 8.872, 21.922], [-18.3, 7.335, 21.922], [-16.129, 5.798, 21.922], [-13.958, 4.261, 21.922], [-24.265, 8.103, 21.922], [-22.094, 6.566, 21.922], [-19.923, 5.029, 21.922], [-17.751, 3.493, 21.922], [-23.716, 4.261, 21.922], [-21.545, 2.724, 21.922]]}, "structure_relaxed_by_DFT": {"cell_angstrom": [[-3.269, 9.221, 0.0], [-13.004, -4.611, 0.0], [0.0, 0.0, 27.422]], "elements": ["O", "O", "O", "O", "Al", "Al", "P", "P", "O", "O", "O", "O", "O", "O", "O", "O", "Al", "Al", "P", "P", "O", "O", "O", "O", "O", "O", "O", "O", "P", "P", "Al", "Al", "O", "O", "O", "O", "O", "O", "O", "O", "Al", "Al", "P", "P", "O", "O", "O", "O", "O", "O", "O", "O", "Al", "Al", "P", "P", "O", "O", "O", "O", "O", "O", "O", "O", "P", "P", "Al", "Al", "O", "O", "O", "O", "O", "O", "O", "O", "Al", "Al", "P", "P", "O", "O", "O", "O", "O", "O", "O", "O", "Al", "Al", "P", "P", "O", "O", "O", "O", "O", "O", "O", "O", "P", "P", "Al", "Al", "O", "O", "O", "O", "Rh", "Rh", "Rh", "Rh", "Rh", "Rh", "Rh", "Rh", "Rh", "Rh", "Rh", "Rh", "Rh", "Rh", "Rh", "Rh", "Rh", "Rh", "Rh", "Rh", "Rh", "Rh", "Rh", "Rh", "Rh", "Rh", "Rh", "Rh", "Rh", "Rh", "Rh", "Rh", "Rh", "Rh", "Rh", "Rh", "Rh", "Rh", "Rh", "Rh", "Rh", "Rh", "Rh", "Rh", "Rh", "Rh", "Rh", "Rh", "Rh", "Rh", "Rh", "Rh", "Rh", "Rh", "Rh", "Rh", "Rh", "Rh", "Rh", "Rh", "Rh", "Rh", "Rh", "Rh", "Rh", "Rh", "Rh", "Rh", "Rh", "Rh", "Rh", "Rh"], "positions_angstrom": [[-1.717, 0.103, 5.5], [-3.352, 4.713, 5.5], [-8.666, -0.375, 5.698], [-10.301, 4.235, 5.698], [-10.153, 0.272, 6.578], [-11.788, 4.882, 6.578], [-2.865, 0.334, 6.524], [-4.5, 4.944, 6.524], [-6.642, 1.108, 6.206], [-8.277, 5.719, 6.206], [-12.234, -3.357, 6.301], [-13.869, 1.254, 6.301], [-3.799, -0.872, 6.6], [-5.434, 3.738, 6.6], [-11.198, -1.119, 6.672], [-12.832, 3.491, 6.672], [-2.089, 4.764, 6.848], [-0.454, 0.154, 6.848], [-7.737, 0.216, 6.794], [-9.371, 4.827, 6.794], [-3.781, 1.554, 6.367], [-5.415, 6.164, 6.367], [-9.745, -3.112, 6.532], [-11.379, 1.498, 6.532], [-1.946, 0.547, 7.758], [-3.58, 5.157, 7.758], [-8.841, 1.001, 7.563], [-10.476, 5.611, 7.563], [-11.101, -2.605, 7.008], [-12.735, 2.006, 7.008], [-5.375, 2.04, 6.966], [-7.01, 6.65, 6.966], [-7.082, -0.817, 7.722], [-8.716, 3.793, 7.722], [-1.296, 3.596, 7.93], [-2.931, 8.206, 7.93], [-11.295, -2.778, 8.524], [-12.93, 1.833, 8.524], [-5.792, 1.951, 8.684], [-7.426, 6.562, 8.684], [-7.218, -1.161, 9.461], [-8.853, 3.45, 9.461], [-1.533, 3.453, 9.464], [-3.167, 8.063, 9.464], [-3.398, -0.469, 9.555], [-5.032, 4.142, 9.555], [-10.554, -0.31, 9.564], [-12.188, 4.3, 9.564], [-2.412, 2.233, 9.752], [-4.046, 6.844, 9.752], [-8.168, -2.576, 9.836], [-9.802, 2.034, 9.836], [-11.553, -1.703, 9.888], [-13.188, 2.907, 9.888], [-5.867, 2.903, 9.888], [-7.502, 7.514, 9.888], [-0.629, 0.097, 9.94], [-2.264, 4.707, 9.94], [-8.128, 0.205, 10.081], [-9.768, 4.802, 10.108], [-13.193, -1.267, 10.159], [-14.828, 3.35, 10.156], [-5.646, -1.23, 10.127], [-7.282, 3.376, 10.128], [-9.572, 0.61, 10.32], [-11.214, 5.222, 10.326], [-2.255, 0.603, 10.27], [-3.884, 5.21, 10.3], [-5.373, 2.141, 11.127], [-7.01, 6.721, 11.104], [-11.004, -2.565, 11.297], [-12.706, 2.081, 11.348], [-9.855, 0.537, 11.849], [-11.514, 5.159, 11.853], [-2.683, 0.662, 11.962], [-4.141, 5.186, 12.044], [-5.634, 1.93, 12.844], [-7.28, 6.531, 12.818], [-11.35, -2.586, 12.796], [-12.982, 2.004, 12.859], [-1.828, 2.726, 13.138], [-3.408, 7.356, 13.067], [-7.384, -1.472, 12.006], [-8.974, 3.11, 12.064], [-12.118, -3.848, 13.147], [-13.774, 0.756, 13.211], [-6.65, 0.537, 13.325], [-8.278, 5.144, 13.379], [-9.972, 1.896, 12.949], [-8.38, -2.677, 12.916], [-2.633, 1.434, 13.284], [-4.227, 6.084, 13.288], [-12.121, -1.336, 13.169], [-13.698, 3.254, 13.35], [-5.065, -1.339, 13.195], [-6.685, 3.27, 13.288], [-9.981, -2.551, 13.538], [-11.582, 1.98, 13.538], [-4.103, 1.852, 13.659], [-5.711, 6.473, 13.511], [-6.541, -0.979, 13.196], [-8.167, 3.624, 13.271], [-13.644, -0.856, 13.981], [-15.29, 3.797, 13.967], [-2.101, 0.468, 14.324], [-3.776, 5.299, 14.532], [-8.961, 2.73, 14.322], [-7.332, -1.875, 14.235], [-14.802, 10.024, 16.315], [-12.62, 8.538, 16.346], [-18.528, 9.278, 16.202], [-16.399, 7.752, 16.339], [-14.25, 6.168, 16.313], [-12.058, 4.685, 16.342], [-13.185, 12.387, 16.305], [-22.395, 8.498, 16.354], [-20.249, 6.958, 16.287], [-17.985, 5.46, 16.282], [-15.826, 3.896, 16.36], [-16.96, 11.6, 16.332], [-23.971, 6.172, 16.34], [-21.815, 4.655, 16.383], [-19.685, 3.124, 16.343], [-20.763, 10.85, 16.311], [-23.436, 2.344, 16.309], [-24.52, 10.063, 16.354], [-15.027, 11.98, 18.101], [-12.902, 10.416, 18.118], [-18.852, 11.185, 18.123], [-16.723, 9.663, 18.089], [-14.501, 8.13, 18.108], [-12.341, 6.589, 18.112], [-10.166, 5.065, 18.115], [-22.624, 10.438, 18.122], [-20.47, 8.869, 18.108], [-18.321, 7.364, 18.083], [-16.148, 5.814, 18.102], [-13.941, 4.297, 18.129], [-24.268, 8.131, 18.128], [-22.101, 6.588, 18.136], [-19.902, 5.067, 18.119], [-17.762, 3.487, 18.097], [-23.731, 4.293, 18.128], [-21.551, 2.74, 18.143], [-14.783, 10.047, 19.968], [-12.612, 8.51, 19.968], [-18.577, 9.278, 19.968], [-16.406, 7.741, 19.968], [-14.234, 6.204, 19.968], [-12.063, 4.668, 19.968], [-13.161, 12.352, 19.968], [-22.371, 8.51, 19.968], [-20.199, 6.973, 19.968], [-18.028, 5.436, 19.968], [-15.856, 3.899, 19.968], [-16.955, 11.583, 19.968], [-23.993, 6.204, 19.968], [-21.822, 4.668, 19.968], [-19.65, 3.131, 19.968], [-20.748, 10.815, 19.968], [-23.444, 2.362, 19.968], [-24.542, 10.047, 19.968], [-15.058, 11.968, 21.862], [-12.886, 10.431, 21.862], [-18.851, 11.199, 21.862], [-16.68, 9.662, 21.862], [-14.509, 8.126, 21.862], [-12.337, 6.589, 21.862], [-10.166, 5.052, 21.862], [-22.645, 10.431, 21.862], [-20.474, 8.894, 21.862], [-18.302, 7.357, 21.862], [-16.131, 5.82, 21.862], [-13.96, 4.283, 21.862], [-24.268, 8.126, 21.862], [-22.096, 6.589, 21.862], [-19.925, 5.052, 21.862], [-17.753, 3.515, 21.862], [-23.718, 4.283, 21.862], [-21.547, 2.747, 21.862]]}, "notes_on_the_results": {"warnings": ["The ceramic's top, from which the height is taken, is at its highest O, and 0.23 Å above the bare face's. Of the atoms in its outer 1 Å, 3 of 11 O have risen by 0.24 to 0.44 Å and 2 of 2 Al have risen by 0.73 to 0.76 Å. The rest have kept their heights within 0.1 Å.", "The face's reconstructions come from short searches, so the film or the bare face may prefer yet another."]}, "run_times": ["search of a film's placings with PET-MAD (180 atoms): 308 s on 16 vCPUs (AMD EPYC).", "r²SCAN+rVV10 relaxation of a slab, 6 runs (72 to 180 atoms): 41 to 987 s each on 16 vCPUs (AMD EPYC, Intel Xeon).", "r²SCAN+rVV10 single point of a bare slab, 2 runs (108 atoms): 62 to 67 s each on 16 vCPUs (Intel Xeon).", "r²SCAN+rVV10 single point of a bare film in the DFT code, 2 runs (72 atoms): 50 to 157 s each on 16 vCPUs (AMD EPYC, Intel Xeon).", "r²SCAN+rVV10 single point of a joined cell, 2 runs (180 atoms): 223 to 244 s each on 16 vCPUs (Intel Xeon).", "r²SCAN+rVV10 single point of a crystal (18 atoms): 4 s on 16 vCPUs (AMD EPYC).", "HSE06 single point of a crystal (18 atoms): 16 s on 16 vCPUs (Intel Xeon).", "search of a film's placings with PET-MAD (180 atoms): 265 s on 16 vCPUs (AMD EPYC).", "r²SCAN+rVV10 relaxation of a joined cell (180 atoms): 999 s on 16 vCPUs (Intel Xeon).", "r²SCAN+rVV10 relaxation of a bare slab, 3 runs (108 atoms): 119 to 1,329 s each on 16 vCPUs (Intel Xeon).", "r²SCAN+rVV10 relaxation of a bare film in the DFT code, 2 runs (72 atoms): 97 to 390 s each on 16 vCPUs (AMD EPYC, Intel Xeon)."]}